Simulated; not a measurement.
{"formula": "TiPd12Bi3", "space_group": "P4/mmm", "property": "plasma frequency and Fermi velocity", "method": {"name": "r²SCAN", "program": "The DFT code and BoltzTraP2 26.3.1", "known_error": "In our tests on 28 metals, its plasma frequencies missed the measured ones by 13% in the median and were mostly too high, most of all in the magnets Fe and FeSn, at 1.7 and 2.6 times the measured."}, "notes": ["BoltzTraP2 interpolated the bands from 1309 irreducible k-points. The sums over the Fermi surface are at 300 K, without spin–orbit coupling. The plasma frequency is Drude's, unscreened. All electrons are taken to have one mean free path λ, which isn't calculated. Correlations that make electrons heavier are left out."], "structure": {"cell": {"a": 4.043, "c": 16.277}, "sites": [["Ti", "1a", 0, 0, 0], ["Pd", "1c", 0.5, 0.5, 0], ["Pd", "1d", 0.5, 0.5, 0.5], ["Pd", "2h", 0.5, 0.5, 0.2424], ["Pd", "4i", 0, 0.5, 0.1121], ["Pd", "4i", 0, 0.5, 0.3714], ["Bi", "1b", 0, 0, 0.5], ["Bi", "2g", 0, 0, 0.2439]], "relaxed_in": "r²SCAN", "starting_structure": "a calculated one from the Alexandria database"}, "values": {"plasma_frequency_eV": 3.09, "rms_fermi_velocity_1e5_m_per_s": 2.79, "resistivity_times_mean_free_path_1e-16_ohm_m2": 16.7, "lowest_plasma_frequency_eV": 2.5, "highest_plasma_frequency_eV": 3.35, "resistivity_times_mean_free_path_along_best_axis_1e-16_ohm_m2": 14.6, "resistivity_times_mean_free_path_along_worst_axis_1e-16_ohm_m2": 23.4}, "ground_state": {"method": "r²SCAN", "program": "dft", "energy_above_hull_meV_per_atom": 30, "magnetic_order": "none"}, "notes_on_the_results": {"notes": ["The plasma frequency is 3.35 eV in the ab plane and 2.50 along c, with a root mean square of 3.09. On their own k-mesh, these sums have 0.78 states per eV and atom at the Fermi level.", "The resistivity times λ is 14.6 × 10⁻¹⁶ Ω m² in the ab plane and 23.4 along c, with a harmonic mean of 16.7."]}, "run_times": {"this_property": ["r²SCAN single point with band energies, 11 runs (16 atoms, 196 k-points): from 16 s (bands at 90 k-points) to 86 s (bands at 320 k-points) on 16 vCPUs, summing to 8.1 min.", "BoltzTraP2, band interpolation and Boltzmann transport, 5 runs (16 atoms, 11 bands): from 3 s (40 irreducible k-points) to 12 s (1,309 irreducible k-points) on 4 vCPUs (AMD EPYC), summing to 27 s.", "Together these used 2.2 vCPU-hours."]}}